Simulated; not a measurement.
{"material": "amorphous In₅₅Zn₃₉Ga₆ oxide", "family": "amorphous oxide semiconductors", "design": {"base": "In", "second": "Ga", "second_percent": 6, "third": "Zn", "third_percent": 39, "fourth": null, "fourth_percent": 0}, "nominal_atomic_percent": {"Ga": 2.6, "In": 23.86, "O": 56.62, "Zn": 16.92}, "method": "One cell of this glass, which learned potentials quenched from the melt and DFT then relaxed. One cell's values scatter about the glass's. Springs kept the hot anions from pairing. So fast a quench leaves more disorder than a real glass has, and the composition may really crystallise or unmix. VASP then calculated the cells in r²SCAN+rVV10 at one k-point, without spin. A cell counts as relaxed if no force is over 0.15 eV/Å. A learned potential proposes how the ions follow a strain or a field, and directions in which it slides are pinned. That can leave one cell's modulus a fifth too high. The moduli are Voigt's averages, an upper bound. Neighbours are counted within 1.32 times the cation's usual distance to its three nearest anions, and their means are over the cations. The mean bond length averages each kind of bond's median. The formation energy is from the elements' crystals and molecules, whose runs had their own cutoff and k-meshes, with no correction. The electrons' responses are plain r²SCAN's. The spectrum is of independent electrons on a finer mesh, with the empty bands raised by HSE06's shift. Tauc's line is fitted where α is 30,000 to 200,000 per cm, and no gap is given where it ends well below the cells' lowest transitions. The index is at 633 nm, from ε∞ in a finite field, with that spectrum's dispersion.", "check_against_measurements": {"summary": "Against measurements on dense films and bulk glasses of oxides and oxynitrides, this method's mean error, and its root-mean-square error in a change, were: density 1% low and 5% (45 cases); Young's modulus 18% low and 21% (29 cases); index 1% high and 3% (34 cases); dielectric constant κ 3% low and 37% (76 cases); Tauc gap 13% low and 23% (31 cases, and 1 with no value). Over amorphous materials of all sorts, they were 1% high and 2% for 50 bond lengths, and 1% high and 13% for 53 coordination numbers. No formation energy or thermal conductivity was compared.", "properties": {"density": {"bar": "met", "least_change_taken_as_resolved": "12%"}, "Young's modulus": {"bar": "missed, with an error in a change of 21% (23% among films), against a bar of 11% and 64% for predicting no change", "least_change_taken_as_resolved": "26%"}, "refractive index": {"bar": "missed, with an error in a change of 4.1% among films, against a bar of 3.5% and 19% for predicting no change", "least_change_taken_as_resolved": "7%"}, "dielectric constant κ": {"bar": "missed, with an error in a change of 37% (45% among films), against a bar of 15% and 90% for predicting no change", "least_change_taken_as_resolved": "57%"}, "mean bond length": {"bar": "missed, with an error in a change of 2.7% among films, against a bar of 2% and 22% for predicting no change", "least_change_taken_as_resolved": "4%"}, "mean coordination number": {"bar": "missed, with an error in a change of 13% (15% among films), against a bar of 10% and 69% for predicting no change", "least_change_taken_as_resolved": "17%"}}}, "atoms_in_the_cell": {"Ga": 3, "In": 23, "O": 55, "Zn": 16}, "density_g_per_cm3": 6.403, "youngs_modulus_gpa": 90.4, "mean_coordination": 5.0, "mean_bond_length_angstrom": 2.09, "formation_energy_ev_per_atom": -1.694, "bulk_modulus_gpa": 101.972, "shear_modulus_gpa": 33.426, "failures": [], "structure_from_the_learned_potential": {"cubic_cell_side_angstrom": 10.776, "positions_angstrom": {"Ga": [[1.461, 4.686, 7.582], [1.276, 1.15, 1.032], [7.512, 8.797, 6.875]], "In": [[0.002, 9.485, 4.386], [5.45, 7.962, 1.405], [9.981, 6.815, 6.665], [9.458, 1.806, 2.943], [7.944, 6.587, 4.007], [6.301, 3.226, 8.772], [4.86, 8.001, 8.589], [8.302, 4.711, 1.105], [7.751, 9.751, 2.464], [9.768, 3.615, 8.804], [2.418, 7.098, 2.061], [4.792, 5.386, 3.77], [2.43, 7.505, 5.922], [3.456, 10.178, 3.317], [3.658, 10.622, 6.238], [0.999, 1.783, 5.879], [2.932, 2.118, 9.217], [1.234, 4.412, 0.439], [0.786, 10.238, 8.311], [4.101, 2.985, 5.879], [10.133, 7.566, 0.837], [1.492, 7.448, 9.184], [6.18, 1.472, 0.666]], "O": [[7.919, 2.605, 1.762], [9.963, 3.886, 0.067], [8.613, 9.148, 0.644], [9.309, 6.157, 2.406], [6.474, 4.339, 10.63], [10.353, 0.713, 1.366], [4.087, 8.617, 6.7], [5.608, 4.406, 5.485], [0.577, 8.213, 2.58], [3.566, 8.825, 1.672], [8.659, 7.875, 7.946], [6.444, 9.359, 8.339], [1.241, 6.505, 0.238], [3.34, 4.154, 10.456], [6.683, 8.056, 3.088], [1.774, 0.561, 10.145], [0.178, 8.888, 10.033], [1.264, 3.444, 9.004], [8.624, 6.445, 10.556], [7.831, 4.415, 8.142], [2.966, 1.334, 4.831], [9.572, 7.839, 4.84], [4.357, 6.121, 1.762], [3.798, 7.144, 4.288], [0.002, 10.765, 6.092], [5.139, 2.767, 1.999], [6.1, 7.608, 10.322], [3.407, 3.854, 3.961], [9.162, 10.597, 3.61], [10.672, 5.491, 8.101], [5.291, 1.201, 6.725], [7.846, 10.428, 6.191], [3.189, 8.663, 9.579], [9.863, 2.562, 6.975], [0.947, 6.086, 5.378], [10.675, 2.885, 4.292], [7.138, 1.532, 9.54], [2.008, 3.608, 6.22], [5.141, 10.217, 4.553], [2.65, 6.101, 7.889], [6.775, 7.44, 5.801], [6.041, 10.383, 1.558], [4.341, 3.316, 8.047], [7.719, 2.213, 4.554], [1.379, 5.381, 2.616], [2.286, 0.805, 7.529], [5.579, 6.036, 8.196], [8.606, 5.346, 5.61], [4.546, 0.863, 9.978], [0.933, 8.296, 7.311], [2.905, 0.628, 1.828], [2.128, 9.392, 4.758], [1.595, 2.82, 1.66], [6.781, 5.103, 2.937], [9.843, 0.482, 8.85]], "Zn": [[0.049, 6.51, 3.623], [4.006, 5.095, 8.885], [5.3, 8.294, 4.906], [3.28, 2.449, 2.638], [5.88, 0.395, 8.516], [6.594, 0.758, 5.269], [9.004, 3.472, 5.481], [7.101, 5.908, 9.49], [4.822, 4.432, 0.887], [3.365, 10.192, 0.024], [6.796, 5.484, 6.615], [1.477, 4.306, 4.243], [9.139, 0.7, 7.078], [7.911, 8.333, 9.751], [6.663, 3.168, 3.269], [9.723, 10.528, 10.575]]}}, "structure_relaxed_by_dft": {"cubic_cell_side_angstrom": 10.739, "positions_angstrom": {"Ga": [[1.455, 4.675, 7.554], [1.266, 1.132, 1.033], [7.48, 8.753, 6.852]], "In": [[0.005, 9.466, 4.367], [5.441, 7.946, 1.392], [9.948, 6.786, 6.647], [9.435, 1.81, 2.932], [7.924, 6.574, 3.985], [6.285, 3.201, 8.704], [4.824, 7.952, 8.55], [8.261, 4.688, 1.11], [7.719, 9.745, 2.469], [9.747, 3.562, 8.797], [2.41, 7.08, 2.04], [4.782, 5.382, 3.744], [2.425, 7.482, 5.897], [3.457, 10.14, 3.291], [3.65, 10.591, 6.208], [0.995, 1.775, 5.863], [2.924, 2.117, 9.193], [1.222, 4.395, 0.467], [0.789, 10.21, 8.286], [4.091, 2.984, 5.853], [10.085, 7.544, 0.838], [1.456, 7.402, 9.139], [6.162, 1.492, 0.664]], "O": [[7.882, 2.586, 1.76], [9.923, 3.852, 0.093], [8.561, 9.119, 0.65], [9.292, 6.13, 2.403], [6.447, 4.287, 10.575], [10.311, 0.673, 1.385], [4.086, 8.59, 6.664], [5.617, 4.376, 5.44], [0.576, 8.207, 2.565], [3.554, 8.797, 1.649], [8.618, 7.817, 7.932], [6.411, 9.312, 8.317], [1.235, 6.485, 0.235], [3.314, 4.119, 10.439], [6.662, 8.038, 3.079], [1.761, 0.556, 10.099], [0.147, 8.857, 9.983], [1.253, 3.428, 8.98], [8.583, 6.41, 10.538], [7.833, 4.374, 8.095], [2.957, 1.337, 4.792], [9.537, 7.824, 4.827], [4.342, 6.109, 1.74], [3.78, 7.129, 4.258], [0.004, 10.719, 6.087], [5.118, 2.755, 2.02], [6.054, 7.553, 10.274], [3.4, 3.865, 3.957], [9.123, 10.579, 3.629], [10.644, 5.497, 8.115], [5.277, 1.212, 6.705], [7.814, 10.388, 6.174], [3.147, 8.642, 9.51], [9.859, 2.559, 6.947], [0.946, 6.053, 5.377], [10.652, 2.881, 4.276], [7.127, 1.516, 9.502], [2.009, 3.59, 6.201], [5.143, 10.197, 4.526], [2.666, 6.09, 7.85], [6.75, 7.393, 5.773], [6.008, 10.354, 1.545], [4.318, 3.311, 8.012], [7.711, 2.211, 4.551], [1.377, 5.371, 2.605], [2.29, 0.811, 7.497], [5.567, 5.997, 8.151], [8.599, 5.337, 5.579], [4.532, 0.87, 9.951], [0.923, 8.267, 7.268], [2.907, 0.626, 1.806], [2.13, 9.369, 4.738], [1.55, 2.803, 1.697], [6.766, 5.099, 2.901], [9.826, 0.544, 8.831]], "Zn": [[0.058, 6.504, 3.628], [3.995, 5.073, 8.878], [5.292, 8.272, 4.879], [3.256, 2.439, 2.653], [5.854, 0.379, 8.495], [6.577, 0.766, 5.244], [8.987, 3.47, 5.473], [7.092, 5.876, 9.438], [4.812, 4.414, 0.889], [3.351, 10.149, 0.022], [6.789, 5.454, 6.585], [1.464, 4.282, 4.223], [9.099, 0.706, 7.059], [7.852, 8.315, 9.722], [6.631, 3.165, 3.288], [9.673, 10.498, 10.532]]}}, "run_times": ["melt and quench on the learned potential PET-MAD-S 1.6 (with VASP's single points, to correct its pressure), 6 runs (97 to 99 atoms): 2,582 to 8,709 s each on 16 vCPUs (AMD EPYC, Intel Xeon).", "r²SCAN+rVV10 relaxation in VASP, 6 runs (97 to 99 atoms): 972 to 4,555 s each on 16 vCPUs (AMD EPYC, Intel Xeon).", "r²SCAN response to a field in VASP, 4 runs (97 to 99 atoms): 1,922 to 3,604 s each on 16 vCPUs (AMD EPYC, Intel Xeon).", "r²SCAN+rVV10 force constants in VASP, 4 runs (97 to 99 atoms): 1,468 to 3,662 s each on 16 vCPUs (AMD EPYC, Intel Xeon).", "r²SCAN+rVV10 elastic constants in VASP, 6 runs (97 to 99 atoms): 1,630 to 4,051 s each on 16 vCPUs (AMD EPYC, Intel Xeon).", "HSE06 levels in VASP, 4 runs (97 to 99 atoms): 249 to 750 s each on 16 vCPUs (AMD EPYC).", "r²SCAN optical spectrum in VASP, 4 runs (97 to 99 atoms): 1,570 to 2,448 s each on 16 vCPUs (AMD EPYC, Intel Xeon)."]}